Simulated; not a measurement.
{"film": "amorphous In–Ga–Zn oxide (In:Ga:Zn = 3:2:1)", "defect": "one added H", "method": "Plane-wave PAW DFT in VASP 6.6.1, with the potentials In_d, Ga_d_GW, Zn, O and H, at 450 eV, in a periodic amorphous cell of about 72 metal atoms, made self-consistent at the one k-point (¼, ¼, ¼). Each run begins with a rough one in PBEsol, which in a charged cell gives a BRMIX warning, as it starts from neutral atoms. Every run is a single point at a structure that r²SCAN relaxed in our DFT code, in a cell that a learned potential had quenched. A defect's structure is a minimum from a search about one site. It needn't be the lowest there, nor its charge the stable one. The cell has one defect for about 100 O, and a uniform background cancels any charge. Its O are matched to the perfect film's by the least movement, which also names any vacant site, and a distance from the defect is from the nearest of that site and its H. r²SCAN and LAK are meta-GGAs, and HSE06 is a screened hybrid. A quadrupole coupling, as NMR sees it, is C_Q = eQV_zz/h, where V_zz is the largest principal value in size of the electric field gradient at the nucleus, with the atoms at rest and no spin. η is that tensor's asymmetry, from 0 to 1, and near 1 the sign of C_Q means little. Q is 2.85783 for ²H, −25.58 for ¹⁷O, 772 for ¹¹⁵In, 107 for ⁷¹Ga and 122 for ⁶⁷Zn, in mb (Pyykkö, Mol. Phys. 116, 1328, 2018), the last good to 8%. The cores are frozen, so their polarisation is left out. The atoms described are any H, any hydroxyl's O, the nearest metal to any H on metal and, where electrons are trapped, the nearby metal or pair of metals whose spheres gain most s electrons in r²SCAN. Beside an H, those must also match the metals that hold the electrons in our DFT code. If that leaves no O or no metal, the most changed one is added, which is that within 4 Å whose 1s level the defect moves most, up or down. In, Ga and Zn count as bonded to O within 2.65, 2.35 and 2.5 Å, and to H within 2.45, 2.2 and 2.25, and H to O within 1.3.", "film's_making": "The film is modelled by 8 cubic, periodic and stoichiometric cells of 174 atoms, with no surface and no hydrogen of their own. A learned potential cooled each from a melt, at 10 K/ps from 1,900 to 700 K, at no pressure. r²SCAN relaxed the cells to zero pressure, though a cube keeps a shear stress of about 1 GPa, and aged them: it put a vacancy (neutral, and +2) or a proton at each O, or a hydride beside each metal atom, relaxed, undid that and relaxed again, and kept any form that was over 0.04 eV lower with no O–O or metal–metal bond. A wider search can still find lower ones. A sputtered or ALD film isn't made so, and its structure may differ.", "known_errors": "Against PySCF's r²SCAN with all electrons in 11 small molecules, the gradients at In, Ga and Zn were on average 10 to 12% too small with the usual potentials, and 2 to 4% with semicore ones, which free the next s and p shells. With either they were about 4% too small at O, and 3% too large at H. In four cells of amorphous InGaZnO₄, semicore potentials raised In's by 10%, Ga's by 9% and Zn's by 4%. No value here is corrected for that. In five defects' cells with the usual potentials, a cutoff of 600 eV or four k-points moved an element's in r²SCAN by under 1% on average. No larger cell was tried, and no second code has repeated a film.", "lab_check": "Against seven measured couplings of Zn, Ga and O in crystalline oxides and hydroxides, r²SCAN's median miss was 20%, which misses our bar of 15%, LAK's 20% and HSE06's 18%. r²SCAN's were 20 to 26% too small at three Ga, 43% at the one Zn, and up to 17% too large at three O. With semicore potentials, which we tried afterwards, its median miss was 18%. We found none at In or H, or in a film.", "series": "Quadrupole couplings: added H atoms in amorphous In–Ga–Zn oxide (In:Ga:Zn = 3:2:1)", "cell": {"name": "cell 7, site 80", "atoms_with_no_defect": "In36 Ga24 Zn12 O102", "side_Å": 13.07, "film's_density_g/cm³": 6.15}, "charge": "−1", "hydrogen_is": "H on metal", "atoms_within_4_Å_of_the_defect_or_described_below,_by_their_numbers_in_this_cell,_xyz_in_Å": "H 174: 0.00 0.00 0.00; Ga 54: -0.55 -0.18 -1.41; O 99: 0.18 -1.15 1.94; In 14: -1.00 0.64 2.00; O 144: 0.71 0.32 -2.67; O 155: -2.41 1.36 0.55; O 80: -0.99 -1.94 -1.95; O 171: -1.86 0.81 -2.23; O 84: 0.02 2.84 1.35; Ga 46: 0.00 -3.21 -1.00; O 86: 1.79 -2.80 -0.85; O 172: 2.90 -0.66 1.76; O 168: 3.11 1.93 0.22; Ga 56: -3.11 1.72 -1.19; Zn 63: 2.81 -2.36 0.79; O 148: -2.59 -0.49 2.68; In 4: -0.50 -3.11 2.18; In 31: 1.60 -0.65 3.42; In 9: 1.72 3.46 0.37; Ga 57: 2.15 -0.59 -3.24; O 121: -1.12 -3.77 0.28; O 137: -3.57 -1.72 -0.15; O 76: 0.02 0.98 3.85", "about_this_form": ["This form came from a search for H on metal, which usually isn't the lowest at this charge: in r²SCAN a hydroxyl beside a metal–metal bond is often lower.", "The film doesn't go back once this defect is undone, so its changes include a lasting rearrangement."], "nuclei": [{"nucleus": "²H of atom 174", "is": "an H on metal", "neighbours_(and_how_many_O_each_metal_has)": "Ga at 1.53 Å (3 O), In at 2.32 Å (6 O); nearest O at 2.26 and 2.78 Å", "C_Q_MHz": {"r²SCAN": 0.087, "LAK": 0.091, "HSE06": 0.087}, "η": {"r²SCAN": 0.11, "LAK": 0.11, "HSE06": 0.12}}, {"nucleus": "¹⁷O of atom 148", "is": "the most changed O within 4 Å", "neighbours_(and_how_many_O_each_metal_has)": "In at 2.06 Å (6 O), In at 2.06 Å (6 O), In at 2.13 Å (6 O)", "from_the_defect_Å": 3.76, "in_the_perfect_film": "In at 2.12 Å (6 O), In at 2.14 Å (6 O), In at 2.18 Å (6 O), In at 2.31 Å (6 O)", "moved_from_there_Å": 0.43, "in_the_perfect_film_in_r²SCAN": {"C_Q_MHz": -1.9, "η": 0.88}, "C_Q_MHz": {"r²SCAN": 4.34, "LAK": 3.92, "HSE06": 4.68}, "η": {"r²SCAN": 0.46, "LAK": 0.5, "HSE06": 0.44}}, {"nucleus": "⁷¹Ga of atom 54", "is": "the nearest metal to an H on metal", "neighbours": "O at 1.84, 1.85 and 1.89 Å; H at 1.53 Å; nearest metal In at 3.00 Å", "from_the_defect_Å": 1.53, "in_the_perfect_film": "O at 1.82, 1.86, 1.88 and 1.88 Å; nearest metal Ga at 2.93 Å", "moved_from_there_Å": 0.32, "in_the_perfect_film_in_r²SCAN": {"C_Q_MHz": -20.8, "η": 0.17}, "C_Q_MHz": {"r²SCAN": -29.9, "LAK": -29.7, "HSE06": -30.7}, "η": {"r²SCAN": 0.13, "LAK": 0.13, "HSE06": 0.13}}], "other_atoms_within_4_Å": {"columns": "the atom (and its neighbours), its distance from the defect in Å, C_Q in MHz in the perfect film in r²SCAN, the same here in r²SCAN, LAK and HSE06, and η here in r²SCAN", "rows": ["O 99 (In3, was In2Ga) 2.26 5.93 5.65 5.34 5.86 0.55", "In 14 (6 O and 1 H, was 6 O) 2.32 -232 -151 -150 -159 0.93", "O 144 (InGa2) 2.78 4.28 4.20 3.91 4.39 0.60", "O 155 (In3Ga) 2.82 3.10 3.48 3.27 3.64 0.87", "O 80 (In2Ga2) 2.93 3.29 3.01 2.87 3.10 0.01", "O 171 (InGa2) 3.02 4.35 3.74 3.45 3.98 0.54", "O 84 (In4) 3.15 -2.95 -2.80 -2.49 -3.06 0.59", "Ga 46 (4 O) 3.36 -25.9 22.5 22.5 23.3 0.97", "O 86 (InGaZn) 3.43 4.45 4.96 4.70 5.14 0.62", "O 172 (InGaZn) 3.46 5.83 6.13 5.69 6.36 0.26", "O 168 (InGaZn) 3.67 6.11 6.16 5.67 6.39 0.33", "Ga 56 (5 O) 3.75 -13.4 13.4 13.6 13.9 0.82", "Zn 63 (4 O) 3.75 13.4 -15.8 -16.0 -16.5 0.15", "In 4 (6 O) 3.83 -324 397 394 417 0.45", "In 31 (5 O) 3.83 275 -208 -206 -221 0.89", "In 9 (4 O) 3.88 -154 -137 -136 -144 0.33", "Ga 57 (4 O) 3.93 18.7 13.8 13.7 14.3 0.59", "O 121 (InGa2) 3.94 6.07 4.80 4.54 4.92 0.48", "O 137 (In3) 3.96 5.64 6.38 5.86 6.71 0.12", "O 76 (In4, was In3) 3.97 4.12 -2.45 -2.34 -2.58 0.98"]}, "run_times": ["r²SCAN ground state, with core levels and field gradients, in VASP, 2 runs (174 to 175 atoms): 716 to 1,096 s each on 16 vCPUs (AMD EPYC, Intel Xeon).", "LAK ground state, with core levels and field gradients, in VASP (175 atoms): 592 s on 16 vCPUs (AMD EPYC).", "HSE06 ground state, with core levels and field gradients, in VASP (175 atoms): 4,482 s on 16 vCPUs (AMD EPYC)."]}